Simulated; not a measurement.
{"formula": "Ti3TaSe8", "space_group": "R-3m", "property": "plasma frequency and Fermi velocity", "method": {"name": "r²SCAN+rVV10", "program": "The DFT code and BoltzTraP2 26.3.1", "known_error": "In our tests on 28 metals, its plasma frequencies missed the measured ones by 13% in the median and were mostly too high, most of all in the magnets Fe and FeSn, at 1.7 and 2.6 times the measured."}, "notes": ["BoltzTraP2 interpolated the bands from 1620 irreducible k-points. The sums over the Fermi surface are at 300 K, without spin–orbit coupling. The plasma frequency is Drude's, unscreened. All electrons are taken to have one mean free path λ, which isn't calculated. Correlations that make electrons heavier are left out."], "structure": {"cell": {"a": 7.054, "c": 18.938}, "sites": [["Ti", "9d", 0.5, 0, 0.5], ["Ta", "3b", 0, 0, 0.5], ["Se", "6c", 0, 0, 0.2476], ["Se", "18h", 0.1657, 0.8343, 0.0843]], "relaxed_in": "r²SCAN+rVV10", "starting_structure": "a calculated one from the Alexandria database"}, "values": {"plasma_frequency_eV": 2.73, "rms_fermi_velocity_1e5_m_per_s": 3.96, "resistivity_times_mean_free_path_1e-16_ohm_m2": 27.7, "lowest_plasma_frequency_eV": 1.09, "highest_plasma_frequency_eV": 3.25, "resistivity_times_mean_free_path_along_best_axis_1e-16_ohm_m2": 19.8, "resistivity_times_mean_free_path_along_worst_axis_1e-16_ohm_m2": 137}, "ground_state": {"method": "r²SCAN+rVV10", "program": "dft", "energy_above_hull_meV_per_atom": 8, "magnetic_order": "none"}, "notes_on_the_results": {"notes": ["The plasma frequency is 3.25 eV in the ab plane and 1.09 along c, with a root mean square of 2.73. On their own k-mesh, these sums have 0.41 states per eV and atom at the Fermi level.", "The resistivity times λ is 19.8 × 10⁻¹⁶ Ω m² in the ab plane and 137 along c, with a harmonic mean of 27.7.", "The remaining notes are on the crystal's structure and ground state.", "The crystal's relaxation began in space group C2/m with 12 atoms in the primitive cell, and ended within 0.03 Å of the higher symmetry of space group R-3m."]}, "run_times": {"this_property": ["r²SCAN+rVV10 single point with band energies, 8 runs (12 atoms, 180 k-points): from 16 s (bands at 85 k-points) to 45 s (bands at 810 k-points) on 16 vCPUs (AMD EPYC), summing to 3.9 min.", "BoltzTraP2, band interpolation and Boltzmann transport, 4 runs (12 atoms, 7 bands): from 4 s (85 irreducible k-points) to 15 s (1,620 irreducible k-points) on 4 vCPUs (Intel Xeon), summing to 28 s.", "Together these used 65 vCPU-minutes."]}}